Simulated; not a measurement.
{"formula": "Sc2CoNi", "space_group": "P4/mmm", "property": "orbital make-up of the electronic states", "method": {"name": "r²SCAN, with Löwdin's projections of the states", "program": "our DFT code", "known_error": "In our tests on 61 crystals, our DFT code and VASP agreed within 0.05 eV on a centre and 1 point on a share nine times in ten, but another choice of orbitals often changes a share by 10 to 60% of itself, and typically moves a centre by 0.1 eV, or by 0.3 for an early metal's d and 0.7 for a metal's p."}, "notes": ["Our DFT code projects the states on free atoms' orbitals, made orthogonal by Löwdin's method, and our own script averages over energy, so counts and shares are approximate.", "A shell's centre is the mean energy of the middle 80% of its filled states, over all its element's atoms, and its marks are the means around their 10% and 90% points. Its count includes its share of the bonds, so a formally empty shell has one too.", "Energies are from the Fermi level, and states are counted down to −12 eV, or −17 for Sc 3d. A shell may have gaps between its marks, so its centre is a mean and needn't be a level. Weight in a distant band can pull a mark far out, and the centre too.", "Densities of states are of both spins, and are converged to about 5%, except beside narrow peaks and in dips. Those at the Fermi level are averaged over about 0.1 eV, so beside a steep edge they take in its tail.", "The rest of the states lies in shells that aren't named, such as most elements' outer s, or in no orbital, as between the atoms. Most metals' empty p shells aren't projected on, so their neighbours' counts and shares take in part of that weight.", "The d shell of Sc is wide enough to take in part of the neighbours' states, so its weight in the filled states and at the Fermi level can be too high.", "The remaining notes are on the crystal's structure and ground state.", "r²SCAN can give a metal moments that are too large, or that the real one lacks, and can choose the wrong order."], "structure": {"cell": {"a": 3.158, "c": 6.25}, "sites": [["Sc", "2g", 0, 0, 0.2473], ["Co", "1c", 0.5, 0.5, 0], ["Ni", "1d", 0.5, 0.5, 0.5]], "relaxed_in": "r²SCAN", "starting_structure": "a calculated one from the Alexandria database"}, "values": {"filled_shells": {"Sc 3d": {"electrons_per_atom": 2.0, "centre_eV": -2.01, "lower_mark_eV": -3.6, "upper_mark_eV": -0.6}, "Co 3d": {"electrons_per_atom": 7.9, "centre_eV": -1.94, "lower_mark_eV": -3.1, "upper_mark_eV": -1.0}, "Ni 3d": {"electrons_per_atom": 8.9, "centre_eV": -2.11, "lower_mark_eV": -2.9, "upper_mark_eV": -1.3}}, "states_at_the_fermi_level_per_eV_per_atom": 0.43, "mean_states_per_eV_per_atom_in_ranges_from_the_fermi_level": {"−1.5 to 0 eV": 1.0, "−0.3 to 0 eV": 0.42, "0 to 0.3 eV": 0.46, "0 to 1.5 eV": 0.77}, "shares_at_the_fermi_level_percent": {"Sc 3d": 43, "Ni 3d": 18, "Co 3d": 8, "the rest": 31}, "states_at_the_fermi_level_per_eV_per_atom_of_its_element": {"Sc 3d": 0.37, "Co 3d": 0.14, "Ni 3d": 0.3}}, "ground_state": {"method": "r²SCAN", "program": "our DFT code", "energy_above_hull_meV_per_atom": 0, "magnetic_order": "ferromagnetic"}, "notes_on_the_results": {"notes": ["Within 1.5 eV of the Fermi level the density of states, per eV and atom and averaged over about 0.1 eV, is highest (1.81) at −1.20 eV. Within 1.5 eV of the Fermi level it is lowest (0.38) at −0.45 eV."]}, "run_times": {"this_property": ["Our DFT code, r²SCAN single point with density of states (4 atoms, 726 k-points, 4,851-point k-mesh for the density of states, spin-polarised): 55 s on 4 vCPUs (AMD EPYC).", "Our DFT code, r²SCAN single point with density of states (4 atoms, 2,601 k-points, 4,851-point k-mesh for the density of states, spin-polarised): 43 s on 16 vCPUs (AMD EPYC).", "Together these used 15 vCPU-minutes."]}}